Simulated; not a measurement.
{"formula": "Sr5Bi2Te2S6", "space_group": "P-3m1", "property": "effective masses", "method": {"name": "r²SCAN+rVV10 without spin–orbit coupling or phonons, as the bare bands' conductivity masses, averaged over each edge's carriers at 300 K", "program": "The DFT code and BoltzTraP2 26.3.1", "known_error": "In our tests on two lead chalcogenides, of whose gaps spin–orbit coupling takes much, masses without it were about four times the measured ones or more."}, "notes": ["A carrier's mass is the harmonic mean over directions.", "The distance to the next band is the least at one k-point, among the states within 0.1 eV of the edge.", "A density-of-states mass gives the effective density of states at 300 K, and can lie under the conductivity mass where a band isn't parabolic.", "Values are capped at 50 mₑ. A heavier mass is only rough, and the interpolation's noise can make it far too light.", "The remaining notes are on the crystal's structure and ground state.", "The ground state's two gaps alone don't show whether spin–orbit coupling has inverted the bands.", "Without spin–orbit coupling, the gap in r²SCAN+rVV10 of a compound of Pb, Bi or Po can be far wider than the real one, as it is in PbTe and Bi₂Te₃.", "With spin–orbit coupling a gap in r²SCAN+rVV10 is usually too narrow, unless the bands are inverted, so it needn't be nearer the real one than the gap without."], "caution": "Some of these results are doubtful; see the notes after them.", "structure": {"cell": {"a": 4.259, "c": 27.577}, "sites": [["Sr", "1a", 0, 0, 0], ["Sr", "2d", "1/3", "2/3", 0.1258], ["Sr", "2d", "1/3", "2/3", 0.7483], ["Bi", "2c", 0, 0, 0.3782], ["Te", "2d", "1/3", "2/3", 0.5577], ["S", "2c", 0, 0, 0.1887], ["S", "2d", "1/3", "2/3", 0.3132], ["S", "2d", "1/3", "2/3", 0.9371]], "relaxed_in": "r²SCAN+rVV10", "starting_structure": "a calculated one, made by putting other elements into a structure from the Materials Project or the Crystallography Open Database and relaxing it with the learned potential PET-OMat"}, "values": {"electron_mass_mₑ": 0.27, "electron_masses_by_direction_mₑ": {"in the ab plane": 0.18, "along c": "over 50"}, "electron_density_of_states_mass_mₑ": 0.39, "effective_density_of_conduction_states_at_300_K_per_cm3": 6e+18, "conduction_bottom_at": "Γ", "distance_to_the_next_conduction_band_eV": 0.21, "hole_mass_mₑ": 1.7, "hole_masses_by_direction_mₑ": {"in the ab plane": 1.1, "along c": "over 50"}, "hole_density_of_states_mass_mₑ": 1.4, "effective_density_of_valence_states_at_300_K_per_cm3": 4.1e+19, "valence_top_at": "Γ", "distance_to_the_next_valence_band_eV": 0.44}, "ground_state": {"method": "r²SCAN+rVV10", "program": "dft", "energy_above_hull_meV_per_atom": 9, "magnetic_order": "none"}, "notes_on_the_results": {"notes": ["Spin–orbit coupling, which is left out, takes much of HSE06's gap, so the real masses may be far from these, and even several times lighter.", "Electrons, whose edge lies at Γ: 0.18 mₑ in the ab plane and 73 along c, with a harmonic mean of 0.27. Their density-of-states mass, with all bands and valleys, is 0.39 mₑ. At the edge's own wavevector, the next band lies 0.25 eV higher. Among the states within 0.1 eV of the edge, that vertical distance falls to about 0.21 eV.", "Holes, whose edge lies at Γ: 1.14 mₑ in the ab plane and 140 along c, with a harmonic mean of 1.70. Their density-of-states mass, with all bands and valleys, is 1.39 mₑ. At the edge's own wavevector, the next band lies 0.67 eV lower. Among the states within 0.1 eV of the edge, that vertical distance falls to about 0.44 eV."]}, "run_times": {"this_property": ["r²SCAN+rVV10 single point with band energies, 5 runs (15 atoms, 27 k-points): from 10 s (bands at 19 k-points) to 26 s (bands at 320 k-points) on 16 vCPUs (AMD EPYC), summing to 80 s.", "r²SCAN+rVV10 single point with band energies (15 atoms, 27 k-points, bands at 18 k-points): 17 s on 4 vCPUs (AMD EPYC).", "BoltzTraP2, band interpolation and Boltzmann transport (15 atoms, 4 bands, 113 irreducible k-points): 6 s on 4 vCPUs (AMD EPYC).", "Together these used 23 vCPU-minutes."]}}